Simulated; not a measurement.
{"film": "amorphous In–Ga oxide (In:Ga = 1:2)", "defect": "an added water molecule", "series": "Water molecules in amorphous In–Ga oxide (In:Ga = 1:2), from site to site", "method": "Plane-wave PAW DFT in our DFT code, at the one k-point (¼, ¼, ¼) and at the film's own fixed lattice. r²SCAN found the structures, with the middle of a smooth cutoff at 330 eV in the searches and then at 540 eV. HSE06, DD-PBE0 and HISS are single points at those structures, at 510 eV. DD-PBE0 has 1/ε∞ = 0.284 of exact exchange, by the film's calculated ε∞, and HISS is a double range-separated hybrid. An even number of electrons was relaxed without spin, and then tested for a lower magnetic state in r²SCAN, but not in the hybrids. \"HSE06, relaxed\" is no single point, but has each structure converged again in HSE06. At each charge DFT relaxed starting structures about the site. Where a first round of those gave a form of the wanted sort, with an even number of electrons, a learned potential proposed more. The lowest form of that sort was taken, which needn't be the lowest in the cell. Where hops were searched, it then settled, step by step, into any lower minimum that it reaches with its charge kept, either over less than 0.2 eV or, if that minimum is no hop away, by a way no higher than its lowest hop. The film wasn't annealed about it. Only the neutral molecule was searched, whole or split into two hydroxyls. For those, each H in turn was also tried on every O within 6 Å of the chosen one, so they needn't be neighbours. The first starts lay within about 3.5 Å of the chosen O, and were followed wherever they relaxed to. No dispersion correction was added, which would lower a molecule's energy in the film. Its turning and rattling are treated as harmonic vibrations, which is crude in a wide void. A formation energy counts from the free molecule at rest. The edges are from a 2×2×2 mesh through Γ. Electrons that spread over more than a quarter of the atoms are the band's, and give no value. Atoms' charges and spins, lengths and harmonic wavenumbers are r²SCAN's, the last with all but the defect's own atoms held. A free energy adds the ideal gases, those atoms' modes and an O₂'s spin states, less the chosen O's three modes for each O of the film that those atoms include or replace, and no other change in the film's vibrations or edges. To see whether the glass itself had relaxed, each of r²SCAN's forms was undone and relaxed, which can miss a gain. A form one hop away wasn't, and may include one. It's the end of a hop that was recorded, and others may end lower. In, Ga and Zn count as bonded to O, F or N within 2.65, 2.35 and 2.5 Å, and to Cl within 0.35 more. Two anions are bonded within 2.1 Å, or 2.3 with Cl. A metal's count of O leaves out an added O₂. Its bond to O is broken or made if it passes that length by 0.15 Å on both sides. Coordinates are in Å from the middle of the defect's anions, or from the O that has most of a lone hole, as are a form's distances to the chosen site and to other forms. The film's change leaves out any atom that is added or taken out, with its bonds.", "film's_making": "The film is modelled by 8 cubic, periodic and stoichiometric cells of 180 atoms, with no surface and no hydrogen of their own. A learned potential cooled each from a melt, at 10 K/ps from 1,900 to 700 K, at no pressure. r²SCAN relaxed the cells to zero pressure, though a cube keeps a shear stress of about 1 GPa, and aged them: it put a vacancy (neutral, and +2) or a proton at each O, or a hydride beside each metal atom, relaxed, undid that and relaxed again, and kept any form that was over 0.04 eV lower with no O–O or metal–metal bond. A wider search can still find lower ones. A sputtered or ALD film isn't made so, and its structure may differ.", "known_errors": "At 30 sites of ten such defects in three compositions, r²SCAN's search was repeated with up to twice the starts and other random shakes. Of their 55 forms, 51 kept their energy within 0.05 eV. The other four differed by 0.3 to 0.5 eV (20 to 35% of r²SCAN's mean gap), two each way, so a search can miss a lower form. In cells four times as large, relaxed again in r²SCAN at the lower cutoff and with no new search, 55 formation energies moved by 0.13 eV, and 39 levels by 0.12 (root mean squares; both about 9% of that gap). Those of charged added O, of two holes and of two trapped electrons moved by up to 0.5. At the same structures, 16 r²SCAN levels differed in VASP by 0.04 eV, and 47 formation energies by 0.08 (root mean squares; 3 and 6% of that gap).", "lab_check": "No energy or level of this defect in an amorphous film was compared with a measurement, so those and their trends with composition are unchecked. In crystals, the enthalpies of making Zn(OH)₂, GaOOH and In(OH)₃ from their metals' oxides and water vapour were compared with measured ones, at 298 K and with r²SCAN's harmonic modes. HSE06's were 20% off (0.14 eV for each H₂O; a root mean square), within our bar of 0.2 eV, DD-PBE0's 19%, HISS's 18% and r²SCAN's 6%. HSE06's changes between metals were off by 97% of the measured changes (0.2 eV), which misses our bar of 50%, mostly as it binds GaOOH's water too weakly. The other hybrids' were about as far off, and r²SCAN's by 25%.", "cell": {"atoms": "In24 Ga48 O108", "side_Å": 13.04, "film's_density_g/cm³": 5.82}, "site": "cell 5, site 112, an O that was chosen beside its cell's widest void", "cell's_gap_eV": {"r²SCAN": 1.83, "HSE06": 2.89, "DD-PBE0": 3.92, "HISS": 3.87, "HSE06, relaxed": 2.94}, "charges": [{"charge": "0", "starting_structures": "183", "it_is": "two hydroxyls", "its_anions": [{"atom": "O", "its_metals_(and_how_many_O_each_has)": "Ga at 1.85 Å (4 O), Ga at 2.02 Å (5 O)", "Bader_charge_e": -1.3}, {"atom": "O", "its_metals_(and_how_many_O_each_has)": "Ga at 1.84 Å (4 O), Ga at 1.87 Å (4 O)", "Bader_charge_e": -1.31}], "hydrogen": [{"nearest_O_Å": 0.99, "next_O_Å": 1.76, "between_those_O_Å": 2.66, "nearest_O's_metals": "Ga at 1.85 Å (4 O), Ga at 2.02 Å (5 O)", "other_H_Å": 6.356, "Bader_charge_e": 0.64}, {"nearest_O_Å": 1.056, "next_O_Å": 1.37, "between_those_O_Å": 2.41, "nearest_O's_metals": "Ga at 1.84 Å (4 O), Ga at 1.87 Å (4 O)", "other_H_Å": 6.356, "Bader_charge_e": 0.65}], "from_the_chosen_site_Å": 6.57, "film's_change": {"furthest_move": "O by 1.03 Å", "move_over_0.5_Å": "2 O and 2 In", "bonds_broken": "3 In–O and 1 Ga–O", "bonds_made": "3 In–O"}, "atoms_within_3.5_Å_xyz": "O -0.29 0.69 -0.33; Ga -0.86 -0.52 0.95; Ga 1.51 1.17 -0.80; O 0.13 -2.05 0.53; H -1.51 -0.08 -2.06; O -0.43 0.48 2.50; Ga -1.54 2.12 -0.84; O 1.51 2.24 0.84; O -2.68 -0.68 0.73; Ga -0.01 2.25 1.95; O 2.97 -0.02 -0.35; O -0.73 -1.59 -2.52; O -1.92 0.79 -2.32; O 1.92 -0.79 2.32; O 1.36 0.70 -2.71; In 0.38 -3.00 -1.39; O -1.43 2.89 0.93; Ga 1.40 -2.47 1.81; O -0.07 3.03 -1.65", "its_own_atoms'_wavenumbers_cm⁻¹": [3238, 2037, 1413, 1138, 1100, 926, 638, 584, 536, 382, 289, 232], "formation_energy_eV": {"r²SCAN": -1.87, "HSE06": -1.56, "DD-PBE0": -1.63, "HISS": -1.81, "HSE06, relaxed": -1.55}, "to_add_for_a_free_energy_eV": {"against": "0.01 bar of H₂O", "100 °C": 0.86}, "lowest_form_of_the_other_sort": {"it_is": "a whole molecule", "its_anions": [{"atom": "O", "its_metals_(and_how_many_O_each_has)": "Ga at 2.00 Å (6 O)", "Bader_charge_e": -1.29}], "hydrogen": [{"nearest_O_Å": 1.001, "next_O_Å": 1.55, "between_those_O_Å": 2.54, "nearest_O's_metals": "Ga at 2.00 Å (6 O)", "other_H_Å": 1.627, "Bader_charge_e": 0.64}, {"nearest_O_Å": 0.997, "next_O_Å": 1.73, "between_those_O_Å": 2.71, "nearest_O's_metals": "Ga at 2.00 Å (6 O)", "other_H_Å": 1.627, "Bader_charge_e": 0.63}], "from_the_chosen_site_Å": 2.4, "film's_change": {"furthest_move": "In by 0.50 Å"}, "its_own_atoms'_wavenumbers_cm⁻¹": [3086, 2952, 1672, 1060, 948, 845, 423, 337, 231], "formation_energy_eV": {"r²SCAN": -0.52, "HSE06": -0.17, "DD-PBE0": -0.2, "HISS": -0.27, "HSE06, relaxed": -0.17}, "to_add_for_a_free_energy_eV": {"against": "0.01 bar of H₂O", "100 °C": 0.88}}}], "two_hydroxyls_over_the_whole_molecule_eV": {"r²SCAN": -1.35, "HSE06": -1.39, "DD-PBE0": -1.42, "HISS": -1.53, "HSE06, relaxed": -1.38}, "note_on_the_runs": "A run of rough relaxations has up to four, with the time of all and the steps of the longest.", "run_times": ["rough r²SCAN relaxations of a search, in our DFT code, 51 runs (180 to 183 atoms): 89 to 2,474 s each on 4 vCPUs (AMD EPYC, Intel Xeon).", "relaxations with a learned potential, and not DFT (183 atoms): 9 s on one shared H100.", "r²SCAN relaxation and single point, in our DFT code, 3 runs (180 to 183 atoms): 277 to 289 s each on 8 vCPUs (AMD EPYC, Intel Xeon).", "single points in HSE06, DD-PBE0, HISS, with the search for lower states, in our DFT code, 3 runs (180 to 183 atoms): 39 to 52 s each on one H100.", "HSE06 relaxation and single point, in our DFT code, 3 runs (180 to 183 atoms): 23 to 27 s each on one H100.", "r²SCAN force constants by finite differences, in our DFT code, 3 runs (180 to 183 atoms): 1,005 to 2,248 s each on 8 vCPUs (AMD EPYC, Intel Xeon).", "the molecule H₂O in each method, with its modes, in our DFT code (3 atoms): 233 s on 8 vCPUs (AMD EPYC).", "single points in r²SCAN, HSE06, DD-PBE0, HISS, with the search for lower states, in our DFT code (180 atoms): 138 s on one H100.", "single points in HSE06, with the search for lower states, in our DFT code (180 atoms): 41 s on one H100."]}